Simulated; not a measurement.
{"series": "H replaced by I (3/2 for each (1×1) cell), on H-ended (110) faces of the class: group IV", "what_changes": "the material, and with it the slab's cell and thickness", "about": "These values are gathered from the members' own records, and the series may have further members that aren't given here. A pair of members is compared in the methods that have both. The methods disagree on it if two put it in opposite orders, each by more than any stated margin, and it's otherwise too close to tell if one is within that margin. Signs are counted likewise. A percentage is null where the mean size is within the margin. Agreement between methods doesn't show that they're right.", "quantities": [{"quantity": "the mean energy of H(surface) + HI(g) → I(surface) + H₂(g), in eV", "methods_and_checks": ["r²SCAN+rVV10, on the lowest structures that a search on learned potentials and DFT's relaxations found. A mean or a change counts from the starting surface. RPBE, rev-vdW-DF2 and HSE06 are single points on the r²SCAN+rVV10 structures and lattice, and of those only rev-vdW-DF2 has dispersion. The cell keeps the untreated lattice, so a modified layer can be strained. Energies have no zero-point, thermal or spin–orbit terms, and none is a barrier. Against measurements, r²SCAN+rVV10 overbound atoms on metals by a mean 12% of their bonds (28% for halogens), where RPBE erred by 5%, and its shifts of levels were off by 38%. Both missed our marks. No binding energy was checked on a semiconductor."], "members": [{"member": "Ge(110), with one H on each top Ge atom, at 6.6 per nm²", "note": "Back bonds broken in the cell, besides those of the atoms that were exchanged: 3. Added atoms that lie beneath a neighbour: 0. Atoms other than H, N, O, S and halogens that lie over 1.2 Å from the starting places that they best match: 3 Ge (up to 3.8 Å). New bonds among the surface's own atoms: 3 Ge–Ge.", "r²SCAN+rVV10": -0.77, "RPBE": -0.41, "rev-vdW-DF2": -0.79, "HSE06": -0.49}, {"member": "Si(110), with one H on each top Si atom, at 7.2 per nm²", "note": "Back bonds broken in the cell, besides those of the atoms that were exchanged: 3. Added atoms that lie beneath a neighbour: 0. Atoms other than H, N, O, S and halogens that lie over 1.2 Å from the starting places that they best match: 3 Si (up to 3.6 Å). New bonds among the surface's own atoms: 3 Si–Si.", "r²SCAN+rVV10": -0.65, "RPBE": -0.24, "rev-vdW-DF2": -0.65, "HSE06": -0.37}], "agreement": {"margin": 0.03, "all methods": {"on_each_member's_sign": {"agree": 2, "disagree": 0}, "on_each_pair's_order": {"agree": 1, "disagree": 0}}, "RPBE against r²SCAN+rVV10": {"on_each_member's_sign": {"agree": 2, "disagree": 0}, "on_each_pair's_order": {"agree": 1, "disagree": 0}, "mean_difference": 0.385, "mean_absolute_difference_as_percent_of_the_mean_size": 54.2, "mean_absolute_difference_in_changes_between_members_as_percent_of_their_mean_size": 41.7}, "rev-vdW-DF2 against r²SCAN+rVV10": {"on_each_member's_sign": {"agree": 2, "disagree": 0}, "on_each_pair's_order": {"agree": 1, "disagree": 0}, "mean_difference": -0.01, "mean_absolute_difference_as_percent_of_the_mean_size": 1.4, "mean_absolute_difference_in_changes_between_members_as_percent_of_their_mean_size": 16.7}, "HSE06 against r²SCAN+rVV10": {"on_each_member's_sign": {"agree": 2, "disagree": 0}, "on_each_pair's_order": {"agree": 1, "disagree": 0}, "mean_difference": 0.28, "mean_absolute_difference_as_percent_of_the_mean_size": 39.4, "mean_absolute_difference_in_changes_between_members_as_percent_of_their_mean_size": 0.0}}}, {"quantity": "the rise of the vacuum level over the slab's inside, in eV", "methods_and_checks": ["r²SCAN+rVV10, on the lowest structures that a search on learned potentials and DFT's relaxations found. A mean or a change counts from the starting surface. RPBE, rev-vdW-DF2 and HSE06 are single points on the r²SCAN+rVV10 structures and lattice, and of those only rev-vdW-DF2 has dispersion. The cell keeps the untreated lattice, so a modified layer can be strained. Energies have no zero-point, thermal or spin–orbit terms, and none is a barrier. Against measurements, r²SCAN+rVV10 overbound atoms on metals by a mean 12% of their bonds (28% for halogens), where RPBE erred by 5%, and its shifts of levels were off by 38%. Both missed our marks. No binding energy was checked on a semiconductor. A rebuilt layer's shift of levels depends on the structure that its search ended in, which all the methods share. In 76 such layers a second search moved it by a mean 22% (0.24 eV) in r²SCAN+rVV10, and by up to 2 eV, with a change of sign. It moved 78 plain overlayers' shifts by a mean 4%, and seven of those by 0.05 to 0.5 eV."], "members": [{"member": "Ge(110), with one H on each top Ge atom, at 6.6 per nm²", "r²SCAN+rVV10": 0.86, "RPBE": 0.77, "rev-vdW-DF2": 0.77, "HSE06": 0.9}, {"member": "Si(110), with one H on each top Si atom, at 7.2 per nm²", "r²SCAN+rVV10": 0.53, "RPBE": 0.44, "rev-vdW-DF2": 0.47, "HSE06": 0.58}], "agreement": {"margin": 0.03, "all methods": {"on_each_member's_sign": {"agree": 2, "disagree": 0}, "on_each_pair's_order": {"agree": 1, "disagree": 0}}, "RPBE against r²SCAN+rVV10": {"on_each_member's_sign": {"agree": 2, "disagree": 0}, "on_each_pair's_order": {"agree": 1, "disagree": 0}, "mean_difference": -0.09, "mean_absolute_difference_as_percent_of_the_mean_size": 12.9, "mean_absolute_difference_in_changes_between_members_as_percent_of_their_mean_size": 0.0}, "rev-vdW-DF2 against r²SCAN+rVV10": {"on_each_member's_sign": {"agree": 2, "disagree": 0}, "on_each_pair's_order": {"agree": 1, "disagree": 0}, "mean_difference": -0.075, "mean_absolute_difference_as_percent_of_the_mean_size": 10.8, "mean_absolute_difference_in_changes_between_members_as_percent_of_their_mean_size": 9.1}, "HSE06 against r²SCAN+rVV10": {"on_each_member's_sign": {"agree": 2, "disagree": 0}, "on_each_pair's_order": {"agree": 1, "disagree": 0}, "mean_difference": 0.045, "mean_absolute_difference_as_percent_of_the_mean_size": 6.5, "mean_absolute_difference_in_changes_between_members_as_percent_of_their_mean_size": 3.0}}}]}